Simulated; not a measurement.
{"series": "Al(N(CH3)2)2Cl* → Al(N(CH3)2)Cl* + N(CH3)2*, on the clean faces of conductors", "what_changes": "the face", "about": "These values are gathered from the members' own records, and the series may have further members that aren't given here. A pair of members is compared in the methods that have both. The methods disagree on it if two put it in opposite orders, each by more than any stated margin, and it's otherwise too close to tell if one is within that margin. Signs are counted likewise. A percentage is null where the mean size is within the margin. Agreement between methods doesn't show that they're right.", "quantities": [{"quantity": "the reaction's energy, in eV", "methods_and_checks": ["Plane-wave PAW DFT. rev-vdW-DF2 made the structures and vibrations, from starts that learned potentials proposed, and r²SCAN+rVV10, optB88-vdW and RPBE are single points on those structures. optB88-vdW is close kin to rev-vdW-DF2, so their agreement shows little, and RPBE has no dispersion, so it binds large fragments too weakly. A star marks what is adsorbed. Each fragment is alone in its cell on a clean face, where a film that grows is crowded and rough. Energies are electronic, with no zero-point energy unless they say so. Against 9 binding energies of H, O and small molecules on Ru, Rh and Ir, derived from measurements, the mean absolute error was 0.33 eV (29% of the mean size) in rev-vdW-DF2, 0.49 (43%) in r²SCAN+rVV10, 0.33 (29%) in optB88-vdW and 0.29 (25%) in RPBE. In rev-vdW-DF2, all of them were too strong. RPBE's error is mostly that of NH₃ and two alkanes, which it binds too weakly or not at all. In rev-vdW-DF2, 7 differences between them of over 0.2 eV (0.61 on average) were 25% off, and 100% had the right sign. So rev-vdW-DF2 missed our pass mark (0.2 eV and 25%, with differences under 50% off and 85% right in sign). Trends between faces are barely tested. No measured case had a halogen, a precursor or a large ligand, or was on Mo or a compound. In all 26 whole reactions that were checked against tabulated enthalpies (of metal halides, carbonyls and RuO₄), all four methods put the way from the gaseous precursor to the film too far uphill, by a mean 1.6 to 1.9 eV a molecule (47% to 57% of the mean size). Their spread doesn't show this error, and how it's shared among the steps is unknown."], "members": [{"member": "Al₃Sc(111)", "rev-vdW-DF2": 0.17, "r²SCAN+rVV10": 0.19, "optB88-vdW": 0.22, "RPBE": 0.01}, {"member": "Al₃Ta(110)", "rev-vdW-DF2": 0.39, "r²SCAN+rVV10": 0.46, "optB88-vdW": 0.43, "RPBE": 0.19}, {"member": "Al₃Ti(110)", "rev-vdW-DF2": 0.04, "r²SCAN+rVV10": 0.05, "optB88-vdW": 0.07, "RPBE": -0.12}, {"member": "CoAl(110)", "rev-vdW-DF2": 0.05, "r²SCAN+rVV10": -0.12, "optB88-vdW": 0.2, "RPBE": 0.1}, {"member": "D0₂₃-ZrAl₃(110)", "rev-vdW-DF2": -0.31, "r²SCAN+rVV10": -0.29, "optB88-vdW": -0.26, "RPBE": -0.46}, {"member": "IrAl(110)", "rev-vdW-DF2": 0.08, "r²SCAN+rVV10": -0.02, "optB88-vdW": 0.23, "RPBE": 0.08}, {"member": "NiAl(100)", "rev-vdW-DF2": 0.05, "r²SCAN+rVV10": 0.07, "optB88-vdW": 0.11, "RPBE": -0.17}, {"member": "NiAl(110)", "rev-vdW-DF2": 0.58, "r²SCAN+rVV10": 0.58, "optB88-vdW": 0.65, "RPBE": 0.51}, {"member": "Ni₂Al₃(10-11)", "rev-vdW-DF2": 0.21, "r²SCAN+rVV10": 0.2, "optB88-vdW": 0.29, "RPBE": -0.03}, {"member": "RhAl(110)", "rev-vdW-DF2": 0.14, "r²SCAN+rVV10": 0.07, "optB88-vdW": 0.28, "RPBE": 0.14}, {"member": "RuAl(100)", "rev-vdW-DF2": 0.88, "r²SCAN+rVV10": 1.07, "optB88-vdW": 0.9, "RPBE": 0.59}, {"member": "RuAl(110)", "rev-vdW-DF2": 0.39, "r²SCAN+rVV10": 0.46, "optB88-vdW": 0.45, "RPBE": 0.3}, {"member": "γ-TiAl(110)", "rev-vdW-DF2": 0.13, "r²SCAN+rVV10": 0.19, "optB88-vdW": 0.17, "RPBE": 0.03}, {"member": "η₂-CuAl(001)", "rev-vdW-DF2": 0.39, "r²SCAN+rVV10": 0.5, "optB88-vdW": 0.43, "RPBE": 0.21}, {"member": "θ-CuAl₂(001)", "rev-vdW-DF2": 0.28, "r²SCAN+rVV10": 0.26, "optB88-vdW": 0.27, "RPBE": 0.11}, {"member": "θ-CuAl₂(101)", "rev-vdW-DF2": 0.12, "r²SCAN+rVV10": 0.04, "optB88-vdW": 0.2, "RPBE": -0.05}], "agreement": {"margin": 0.05, "all methods but RPBE": {"on_each_member's_sign": {"agree": 11, "disagree": 1, "too_close_to_tell": 4}, "on_each_pair's_order": {"agree": 87, "disagree": 7, "too_close_to_tell": 26}}, "all methods": {"on_each_member's_sign": {"agree": 8, "disagree": 3, "too_close_to_tell": 5}, "on_each_pair's_order": {"agree": 81, "disagree": 16, "too_close_to_tell": 23}}, "r²SCAN+rVV10 against rev-vdW-DF2": {"on_each_member's_sign": {"agree": 11, "disagree": 0, "too_close_to_tell": 5}, "on_each_pair's_order": {"agree": 97, "disagree": 0, "too_close_to_tell": 23}, "mean_difference": 0.0075, "mean_absolute_difference_as_percent_of_the_mean_size": 24.2, "mean_absolute_difference_in_changes_between_members_as_percent_of_their_mean_size": 33.9}, "optB88-vdW against rev-vdW-DF2": {"on_each_member's_sign": {"agree": 13, "disagree": 0, "too_close_to_tell": 3}, "on_each_pair's_order": {"agree": 92, "disagree": 0, "too_close_to_tell": 28}, "mean_difference": 0.0656, "mean_absolute_difference_as_percent_of_the_mean_size": 25.4, "mean_absolute_difference_in_changes_between_members_as_percent_of_their_mean_size": 17.6}, "RPBE against rev-vdW-DF2": {"on_each_member's_sign": {"agree": 9, "disagree": 0, "too_close_to_tell": 7}, "on_each_pair's_order": {"agree": 88, "disagree": 8, "too_close_to_tell": 24}, "mean_difference": -0.134, "mean_absolute_difference_as_percent_of_the_mean_size": 53.4, "mean_absolute_difference_in_changes_between_members_as_percent_of_their_mean_size": 36.8}}}, {"quantity": "the barrier, as the rise from the reactants to the highest of them, the top and the products, in eV", "methods_and_checks": ["Plane-wave PAW DFT. rev-vdW-DF2 made the structures and vibrations, from starts that learned potentials proposed, and r²SCAN+rVV10, optB88-vdW and RPBE are single points on those structures. optB88-vdW is close kin to rev-vdW-DF2, so their agreement shows little, and RPBE has no dispersion, so it binds large fragments too weakly. A star marks what is adsorbed. Each fragment is alone in its cell on a clean face, where a film that grows is crowded and rough. Energies are electronic, with no zero-point energy unless they say so. Against 15 barriers of small molecules on Ru, Rh, Ir and NiAl, derived from measurements (three are those of functionals that match molecular beams, one of them RPBE), the mean absolute error was 0.41 eV (46% of the mean size) in rev-vdW-DF2, 0.50 (55%) in r²SCAN+rVV10, 0.35 (39%) in optB88-vdW and 0.16 (18%) in RPBE. On average rev-vdW-DF2 put the 7 from the gas 0.56 eV (77%) too low, the 5 splittings on the surface 0.29 eV (31%) too low and the 3 recombinations 0.28 eV (22%) too high. In rev-vdW-DF2, 29 differences between them of over 0.2 eV (0.87 on average) were 58% off, and 86% had the right sign. So rev-vdW-DF2 missed our pass mark (0.2 eV and 25%, with differences under 50% off and 85% right in sign). RPBE met it. Trends between faces are barely tested. No measured case had a halogen, a precursor or a large ligand, or was on Mo or a silicide. In all 26 whole reactions that were checked against tabulated enthalpies (of metal halides, carbonyls and RuO₄), all four methods put the way from the gaseous precursor to the film too far uphill, by a mean 1.6 to 1.9 eV a molecule (47% to 57% of the mean size). Their spread doesn't show this error, and how it's shared among the steps is unknown."], "members": [{"member": "Al₃Sc(111)", "rev-vdW-DF2": 0.66, "r²SCAN+rVV10": 0.7, "optB88-vdW": 0.71, "RPBE": 0.74}, {"member": "Al₃Ta(110)", "rev-vdW-DF2": 0.97, "r²SCAN+rVV10": 1.04, "optB88-vdW": 0.99, "RPBE": 0.96}, {"member": "Al₃Ti(110)", "rev-vdW-DF2": 0.86, "r²SCAN+rVV10": 0.92, "optB88-vdW": 0.87, "RPBE": 0.85}, {"member": "CoAl(110)", "rev-vdW-DF2": 0.56, "r²SCAN+rVV10": 0.27, "optB88-vdW": 0.7, "RPBE": 0.82}, {"member": "D0₂₃-ZrAl₃(110)", "rev-vdW-DF2": 0.68, "r²SCAN+rVV10": 0.73, "optB88-vdW": 0.7, "RPBE": 0.62}, {"member": "IrAl(110)", "rev-vdW-DF2": 0.84, "r²SCAN+rVV10": 0.87, "optB88-vdW": 0.88, "RPBE": 0.79}, {"member": "NiAl(100)", "rev-vdW-DF2": 0.84, "r²SCAN+rVV10": 0.95, "optB88-vdW": 0.84, "RPBE": 0.75}, {"member": "NiAl(110)", "rev-vdW-DF2": 0.79, "r²SCAN+rVV10": 0.87, "optB88-vdW": 0.81, "RPBE": 0.77}, {"member": "Ni₂Al₃(10-11)", "rev-vdW-DF2": 0.93, "r²SCAN+rVV10": 0.93, "optB88-vdW": 0.98, "RPBE": 0.92}, {"member": "RhAl(110)", "rev-vdW-DF2": 0.69, "r²SCAN+rVV10": 0.7, "optB88-vdW": 0.73, "RPBE": 0.67}, {"member": "RuAl(100)", "rev-vdW-DF2": 1.01, "r²SCAN+rVV10": 1.16, "optB88-vdW": 0.99, "RPBE": 0.86}, {"member": "RuAl(110)", "rev-vdW-DF2": 0.62, "r²SCAN+rVV10": 0.66, "optB88-vdW": 0.66, "RPBE": 0.74}, {"member": "γ-TiAl(110)", "rev-vdW-DF2": 0.83, "r²SCAN+rVV10": 0.9, "optB88-vdW": 0.84, "RPBE": 0.82}, {"member": "η₂-CuAl(001)", "rev-vdW-DF2": 1.09, "r²SCAN+rVV10": 1.11, "optB88-vdW": 1.15, "RPBE": 0.95}, {"member": "θ-CuAl₂(001)", "rev-vdW-DF2": 0.56, "r²SCAN+rVV10": 0.67, "optB88-vdW": 0.52, "RPBE": 0.47}, {"member": "θ-CuAl₂(101)", "rev-vdW-DF2": 0.64, "r²SCAN+rVV10": 0.63, "optB88-vdW": 0.66, "RPBE": 0.52}], "agreement": {"margin": 0.05, "all methods but RPBE": {"on_each_member's_sign": {"agree": 16, "disagree": 0}, "on_each_pair's_order": {"agree": 83, "disagree": 1, "too_close_to_tell": 36}}, "all methods": {"on_each_member's_sign": {"agree": 16, "disagree": 0}, "on_each_pair's_order": {"agree": 67, "disagree": 11, "too_close_to_tell": 42}}, "r²SCAN+rVV10 against rev-vdW-DF2": {"on_each_member's_sign": {"agree": 16, "disagree": 0}, "on_each_pair's_order": {"agree": 90, "disagree": 0, "too_close_to_tell": 30}, "mean_difference": 0.0337, "mean_absolute_difference_as_percent_of_the_mean_size": 9.1, "mean_absolute_difference_in_changes_between_members_as_percent_of_their_mean_size": 46.3}, "optB88-vdW against rev-vdW-DF2": {"on_each_member's_sign": {"agree": 16, "disagree": 0}, "on_each_pair's_order": {"agree": 93, "disagree": 0, "too_close_to_tell": 27}, "mean_difference": 0.0287, "mean_absolute_difference_as_percent_of_the_mean_size": 4.6, "mean_absolute_difference_in_changes_between_members_as_percent_of_their_mean_size": 21.9}, "RPBE against rev-vdW-DF2": {"on_each_member's_sign": {"agree": 16, "disagree": 0}, "on_each_pair's_order": {"agree": 75, "disagree": 9, "too_close_to_tell": 36}, "mean_difference": -0.02, "mean_absolute_difference_as_percent_of_the_mean_size": 9.9, "mean_absolute_difference_in_changes_between_members_as_percent_of_their_mean_size": 58.3}}}]}